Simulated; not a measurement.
{"formula": "Na2SnGeBr6", "space_group": "R3", "property": "effective masses", "method": {"name": "r²SCAN+rVV10 without spin–orbit coupling or phonons, as the bare bands' conductivity masses, averaged over each edge's carriers at 300 K", "program": "The DFT code and BoltzTraP2 26.3.1", "known_error": "In our tests against HSE06 with spin–orbit coupling, r²SCAN's mean masses were 8% off for the electrons of 12 semiconductors and 13% off for the holes of nine, which were mostly too light."}, "notes": ["A carrier's mass is the harmonic mean over directions.", "The distance to the next band is the least at one k-point, among the states within 0.1 eV of the edge.", "Spin–orbit coupling on its heavy atoms can change the masses markedly.", "Coordinates of k are in the reciprocal axes of the conventional cell.", "The remaining notes are on the crystal's structure and ground state.", "The gap of a halide in r²SCAN+rVV10 is typically 25 to 35% too narrow, by our tests.", "With spin–orbit coupling a gap in r²SCAN+rVV10 is usually too narrow, so it needn't be nearer the real one than the gap without."], "values": {"electron_mass_mₑ": 0.89, "electron_masses_by_direction_mₑ": {"in the ab plane": 0.98, "along c": 0.75}, "electron_density_of_states_mass_mₑ": 4.0, "effective_density_of_conduction_states_at_300_K_per_cm3": 2e+20, "conduction_bottom_at": "near k = (0.2, −0.19, 0.28)", "distance_to_the_next_conduction_band_eV": 0.0, "hole_mass_mₑ": 0.65, "hole_masses_by_direction_mₑ": {"in the ab plane": 0.63, "along c": 0.69}, "hole_density_of_states_mass_mₑ": 0.62, "effective_density_of_valence_states_at_300_K_per_cm3": 1.2e+19, "valence_top_at": "Γ", "distance_to_the_next_valence_band_eV": 0.99}, "structure": {"cell": {"a": 7.408, "c": 20.181}, "sites": [["Na", "3a", 0, 0, 0], ["Na", "3a", 0, 0, 0.4902], ["Sn", "3a", 0, 0, 0.1803], ["Ge", "3a", 0, 0, 0.6704], ["Br", "9b", -0.0019, 0.2995, 0.0977], ["Br", "9b", 0.0263, 0.7265, 0.5972]], "relaxed_in": "r²SCAN+rVV10", "starting_structure": "a calculated one from the Alexandria database"}, "ground_state": {"method": "r²SCAN+rVV10", "program": "dft", "energy_above_hull_meV_per_atom": 30, "magnetic_order": "none"}, "run_times": {"this_property": ["r²SCAN+rVV10 single point with band energies, 3 runs (10 atoms, 3×3×3 k-mesh): from 11 s (bands at 1 k-point) to 21 s (bands at 35 k-points) on 4 vCPUs, summing to 44 s.", "r²SCAN+rVV10 single point with band energies, 4 runs (10 atoms, 3×3×3 k-mesh): from 16 s to 33 s (both of those: bands at 320 k-points) on 16 vCPUs (Intel Xeon), summing to 92 s.", "BoltzTraP2, band interpolation and Boltzmann transport (10 atoms, 4 bands, 555 irreducible k-points): 18 s on 4 vCPUs (AMD EPYC).", "Together these used 29 vCPU-minutes."]}}